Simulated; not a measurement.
{"formula": "Ga2Te2Se", "space_group": "Cc", "property": "spin–orbit splittings at the band edges", "method": {"name": "r²SCAN with spin–orbit coupling", "program": "dft", "known_error": "In our tests on 11 semiconductors with no atom heavier than tellurium, r²SCAN's split-off energies were typically 5% under the measured ones (in Carrier and Wei, arXiv:cond-mat/0403409), while its gaps are usually too narrow, and its spin splittings have had only one test against measurement (Sakano et al., arXiv:1205.3005)."}, "notes": ["The bands, and so the gap, were made self-consistent with spin–orbit coupling, with no atom moved.", "Coordinates of k are in the reciprocal axes of the conventional cell.", "The remaining notes are on the crystal's structure and ground state.", "Without spin–orbit coupling, a narrow gap in r²SCAN+rVV10 of a compound of Sb, Te, Hg or Tl can be too wide as well as too narrow."], "caution": "Some of these results are doubtful; see the notes after them.", "values": {"r²SCAN_gap_without_the_coupling_eV": 0.76, "r²SCAN_gap_with_the_coupling_eV": 0.67, "valence_top_at": "near k = (0.01, 0.03, 0)", "conduction_bottom_at": "near k = (0.01, 0, −0.01)", "valence_spin_splitting_meV": 17, "valence_spin_splitting_coefficient_α_eV_Å": 0.54, "conduction_spin_splitting_meV": 12, "conduction_spin_splitting_coefficient_α_eV_Å": 0.69}, "measured": ["Measured on Ga2SeTe2 (defect zincblende, vacancies without long-range order, F-43m): band gap 1.27 eV (optical transmission and reflectance).", "Measured on Ga2SeTe2 (defect zincblende with ordered vacancy planes, F-43m): band gap 1.22 eV (optical transmission and reflectance)."], "structure": {"cell": {"a": 12.319, "b": 7.003, "c": 7.669, "beta": 119.77}, "sites": [["Ga", "4a", 0, 0.078, 0], ["Ga", "4a", 0.1539, 0.4163, 0.4777], ["Te", "4a", 0.2122, 0.0864, 0.6356], ["Te", "4a", 0.3609, 0.3778, 0.1048], ["Se", "4a", 0.0268, 0.4186, 0.1053]], "relaxed_in": "r²SCAN+rVV10", "starting_structure": "a calculated one from the Open Quantum Materials Database"}, "ground_state": {"method": "r²SCAN+rVV10", "program": "dft", "energy_above_hull_meV_per_atom": 35, "magnetic_order": "none"}, "notes_on_the_results": {"notes": ["Without the coupling, the valence edge at Γ has three levels within 921 meV. With it, the second pair of levels there lies 475 meV lower than the first, and the third 1.10 eV lower. The closest fit to one threefold level has a split-off energy of 538 meV. That doesn't count as a value, since levels so far apart may be unrelated, and fit by chance.", "Without the coupling, the conduction edge isn't a threefold level that lies clear of the other bands, so it gets no split-off energy.", "Spins at the valence edge: the band's two branches lie 17 meV apart. The edge lies 0.029 Å⁻¹ from Γ, where time reversal makes them meet, and 3.9 meV higher than the band there. Near Γ they part by 2αk, with a linear coefficient α of 0.54 eV Å roughly along [1 0 −3], 0.32 along [0 1 0], and next to nothing at right angles to both. The edge's offset is partly in a direction with less splitting, and parts the levels only as 0.017 Å⁻¹ would at the largest α. The spins circle round the point at right angles to k, in Rashba's pattern. Their component along any one axis makes up at most 76% of their squared length, with each direction of k weighted by its splitting squared. Rashba's pattern makes up 92% of the spins' squared length, with the same weights.", "Spins at the conduction edge: the band's two branches lie 12 meV apart. The edge lies 0.009 Å⁻¹ from Γ, where time reversal makes them meet, and 3.1 meV lower than the band there. Near Γ they part by 2αk, with a linear coefficient α of 0.69 eV Å along [0 0 1], 0.33 along [0 1 0], and next to nothing at right angles to both. The spins circle round the point at right angles to k, in Rashba's pattern. Their component along any one axis makes up at most 82% of their squared length, with each direction of k weighted by its splitting squared. Rashba's pattern makes up 89% of the spins' squared length, with the same weights.", "The remaining notes are on the crystal's structure and ground state.", "Another structure of this formula, one from OQMD in space group Cc too but with its atoms arranged differently, lies 20 meV per atom below the crystal."]}, "run_times": {"this_property": ["r²SCAN single point, 2 runs (10 atoms): 11 s (36 k-points) and 32 s (135 k-points) on 4 vCPUs (AMD EPYC).", "r²SCAN single point with band energies (10 atoms, 100 k-points, bands at 139 k-points): 26 s on 16 vCPUs (AMD EPYC).", "r²SCAN single point with band energies (10 atoms, 100 k-points, bands at 5 k-points): 26 s on 4 vCPUs (AMD EPYC).", "r²SCAN+SOC single point with band energies (10 atoms, 60 k-points, with a search for the band edges over many further k-points): 66 s on 16 vCPUs (Intel Xeon).", "Together these used 29 vCPU-minutes."]}}